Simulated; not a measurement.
{"formula": "Ba3SrO4", "space_group": "Cmmm", "property": "surface energy and band edges", "of": {"face": "(2 0 1)", "termination": "Ba3SrO4, with Ba3SrO4 at 2.73 Å beneath it as cut"}, "method": {"name": "r²SCAN on a slab, with HSE06 for the band edges that are marked so", "program": "dft", "known_error": "In our tests on ten faces, ionisation energies were on average 0.4 eV off in HSE06 and 0.8 in r²SCAN, and up to 1.1 and 1.7 too low (MgO), and seven faces' affinities 0.3 and 0.4 eV off on average, and up to 0.9 and 1.2; the surface energy is untested."}, "notes": ["The cut breaks 10.1 Ba–O (2.73 to 2.78 Å) and 3.4 Sr–O (2.68 Å) bonds per nm², for the two new faces together.", "The slab is bare and stoichiometric. A learned potential (PET-OMat) chose its cut and starting positions, from which r²SCAN relaxed it, with its middle held. A reconstruction may have been missed.", "The remaining notes are on the crystal's structure and ground state.", "The gap in r²SCAN is typically 20 to 30% too narrow, by our tests."], "values": {"surface_energy_J_per_m2": 0.42, "ionisation_energy_eV": 3.32, "electron_affinity_eV": 0.88, "ionisation_energy_hse06_eV": 3.92, "electron_affinity_hse06_eV": 0.53, "tensile_surface_stress_averaged_over_directions_N_per_m": 1.6, "outer_atoms_move_out_from_slab_middle_A": {"O": {"least": -0.23, "greatest": -0.1}, "Ba": 0.03, "Sr": -0.19}}, "structure": {"cell": {"a": 7.719, "b": 10.903, "c": 3.853}, "sites": [["Ba", "2a", 0, 0, 0], ["Ba", "4f", 0.25, 0.25, 0.5], ["Sr", "2b", 0.5, 0, 0], ["O", "4h", 0.2595, 0, 0.5], ["O", "4i", 0, 0.2559, 0]], "relaxed_in": "r²SCAN", "starting_structure": "a calculated one from the Alexandria database", "slab": {"atoms": 48, "thickness_A": 16.4, "surface_cell": {"a": 7.71, "b": 7.71, "gamma": 90.0}}}, "ground_state": {"method": "r²SCAN", "program": "dft", "energy_above_hull_meV_per_atom": 24, "magnetic_order": "none"}, "run_times": {"this_property": ["The learned potential PET-OMat, first guess at the structure, which DFT may not use (8 atoms): 14 s on 4 vCPUs (Intel Xeon).", "The learned potential PET-OMat, screening and relaxations of candidate slabs, 3 runs (at most 128 atoms): from 28 s (1 face) to 2.3 min (13 faces) on 16 vCPUs, summing to 3.7 min.", "r²SCAN relaxation in a fixed cell, 8 runs (cell with vacuum): from 14 s (32 atoms, 9 k-points, 5 steps) to 2.2 min (96 atoms, 6 k-points, 6 steps) on 16 vCPUs, summing to 8.0 min.", "r²SCAN single point, 9 runs: from 6 s (8 atoms, 81 k-points) to 54 s (32 atoms, 18 k-points, cell with vacuum) on 4 vCPUs (AMD EPYC), summing to 4.2 min.", "r²SCAN single point, 7 runs (cell with vacuum): from 14 s (64 atoms, 2 k-points) to 68 s (96 atoms, 6 k-points) on 16 vCPUs, summing to 4.5 min.", "r²SCAN single point with band energies, 4 runs (cell with vacuum): from 33 s (48 atoms, 9 k-points, bands at 13 k-points) to 3.0 min (96 atoms, 6 k-points, bands at 14 k-points) on 16 vCPUs, summing to 7.2 min.", "r²SCAN single point with band energies, 2 runs (8 atoms, 54 k-points, bands at 1 k-point): 7 to 8 s each on 4 vCPUs (AMD EPYC).", "HSE06 single point with band energies (8 atoms, 54 k-points, bands at 1 k-point): 13 s on 16 vCPUs (AMD EPYC).", "HSE06 single point, 2 runs (cell with vacuum): 4.0 min (24 atoms, 8 k-points) and 7.5 min (32 atoms, 4 k-points) on 16 vCPUs (AMD EPYC).", "HSE06 single point, 2 runs (64 atoms, 2 k-points, cell with vacuum): 10 to 11 min each on 32 vCPUs (AMD EPYC).", "Together these used 21 vCPU-hours.", "These runs were for 4 cuts of its faces together."]}}